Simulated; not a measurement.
{"material": "amorphous SiO₂/largely crystalline HfO₂ with an oxide layer of 50% Lu and 50% P", "family": "dipole layers between amorphous silica and largely crystalline hafnia", "design": {"dopant": "P", "codopant": "Lu", "share": 50}, "added_cations_1e14_per_cm2": {"Lu": 3.63, "P": 3.63}, "method": "Learned potentials made this structure. NEP89 quenched the two films, and PET-MAD relaxed them, and then, with every mass set to 25 u, melted the middle of the stack at 5000 K, held it at 3200 K for 4.5 ps, cooled it to 1400 K in 9 ps and then to 100 K, and relaxed it. r²SCAN at 500 eV (PAW, Γ point, dipole correction) then relaxed it for up to 12 steps, towards 0.12 eV/Å. Atoms tagged 0 stayed where the potentials put them, and those tagged 2 moved as one body. The undoped stacks' and crystalline oxides' values were calculated beforehand in the DFT code, with the same PAW files. A threshold shift is the vacuum step of a blank, which is the same stack with a layer of HfO₂, less this stack's. In trials with P alone, no chain of bonds joined the silica to the hafnia in 3 of 16 cells. The shift of such a cell is that of two separate faces with the oxide between them, and not of a bonded gate stack.", "check_against_measurements": "This method missed its check: for six elements, differences between mean shifts were 0.32 V off, where 0.25 was allowed and predicting no change gives 0.44. That supports a large change's direction, and not its size. The other quantities are unchecked. No measured shift was compared for Lu. No measured shift was compared for P.", "limits": "There is no silicon channel, gate metal or fixed charge, and the layer was put at the interface by hand. The potentials have no explicit long-range electrostatics. PET-MAD's energies favour large dipoles more than r²SCAN's do, so it probably exaggerates differences between layers. The slab's free faces can set its gap. The melt's height is fixed by an assumed volume for each oxide, which the added thickness mostly repeats.", "note": "This is one small glass. Its step scatters from glass to glass by 0.6 to 1.2 V, depending on the layer, so only the mean of many is a prediction. A state's shares are as the DFT code divides it among the atoms, and another division would give other shares.", "zero_of_the_shifts": "The blank only adds HfO₂ to HfO₂, which should shift nothing, yet its vacuum step lies 0.26 ± 0.05 V from that of the stack with no layer, for an unknown cause. So the zero of these shifts is unsure by about that much, and those from the blank were mostly more negative than the measured ones.", "threshold_shift_of_all_cells_V": {"mean": -0.295, "standard_error": 0.094, "cells": 126, "mean_from_the_stack_with_no_layer": -0.034}, "r2SCAN": {"vacuum_step_hafnia_less_silica_eV": 0.34, "slab_gap_eV": 2.205, "highest_filled_state_shares": {"O": 0.95, "Si": 0.0, "Hf": 0.05, "P": 0.0, "Lu": 0.0}, "lowest_empty_state_shares": {"O": 0.51, "Si": 0.45, "Hf": 0.0, "P": 0.0, "Lu": 0.04}, "threshold_shift_V": -1.691, "largest_force_left_eV_per_angstrom": 0.108, "dopants": {"Lu": {"effective_coordination_number": 4.71, "oxygen_bond_angstrom": 2.169, "share_of_its_oxygens_on_Si": 0.65, "share_of_its_oxygens_on_Hf": 0.18}, "P": {"effective_coordination_number": 3.95, "oxygen_bond_angstrom": 1.537, "share_of_its_oxygens_on_Si": 0.19, "share_of_its_oxygens_on_Hf": 0.62}}, "Si_O_Si_bridges": 41, "oxygens_on_one_Si": 13, "O_O_bonds": 0}, "structure_from_the_learned_potentials": {"cell_angstrom": [10.5, 10.5, 29.0], "elements": "O O O O Si O O Si O Si O Si O O O O O Si Si O O Si Si Si O Si O O O Si O O O Si Si O O O Si O Si O O Si O Si O O Si O O O O O Si O O O O O O Si O Si Si O O O Si O O Si O O Hf O O O O O Hf O Hf Hf O O O Hf Hf O Hf Hf O O Hf Hf O O O O O O O O O Hf O O Hf Hf O O O O O O O Hf O O O Hf Hf Hf O Hf Hf O O O Hf O O O Hf O O O Hf O Hf O Hf O O O P Lu Lu Lu O Lu O O O O O P O O P O O O O O O P", "tags": "111010101100111010101010011111110101000001110000000000011001110011110001112212122212112122222111111122121221212212112121112111222212211221112122111111111111111111111111", "positions_angstrom": [[2.26, 6.88, 11.734], [9.186, 8.385, 13.253], [8.773, 2.474, 12.298], [5.884, 2.443, 5.283], [0.451, 0.088, 10.48], [0.564, 1.267, 5.198], [7.044, 0.702, 11.549], [8.22, 1.629, 8.083], [8.203, 6.784, 9.746], [2.835, 4.0, 10.186], [4.979, 0.571, 7.049], [3.121, 4.092, 7.466], [4.841, 9.748, 11.784], [0.657, 9.338, 9.483], [8.238, 9.895, 15.351], [8.508, 2.124, 5.044], [0.092, 10.397, 14.116], [9.2, 8.319, 5.66], [1.566, 8.189, 8.816], [8.0, 7.351, 5.054], [5.341, 0.799, 9.618], [5.835, 0.018, 8.302], [9.499, 9.308, 14.563], [1.862, 1.843, 8.56], [3.276, 1.653, 5.414], [4.548, 7.759, 8.866], [8.314, 2.071, 9.627], [3.285, 4.877, 8.873], [1.411, 4.565, 10.692], [1.093, 6.168, 10.941], [7.741, 6.294, 12.636], [0.967, 6.799, 9.41], [7.012, 6.582, 7.331], [9.215, 6.789, 12.953], [3.934, 6.487, 5.953], [3.116, 8.43, 9.318], [9.583, 1.3, 7.28], [5.411, 6.386, 5.259], [4.66, 1.943, 6.233], [0.157, 7.94, 5.011], [6.974, 6.236, 5.73], [3.946, 4.219, 11.335], [2.913, 2.429, 9.702], [8.439, 1.435, 11.16], [1.915, 0.639, 7.469], [9.534, 1.0, 5.676], [1.792, 3.168, 7.598], [2.84, 7.321, 5.094], [8.152, 7.243, 8.292], [7.395, 0.229, 7.895], [2.162, 9.77, 5.208], [4.149, 7.168, 7.395], [7.429, 4.682, 5.412], [3.195, 5.057, 6.178], [1.643, 8.293, 5.591], [9.44, 0.163, 10.994], [5.185, 6.879, 10.052], [9.048, 9.944, 5.409], [7.467, 2.858, 7.325], [10.201, 6.328, 11.758], [6.305, 3.941, 12.253], [5.491, 0.561, 11.222], [4.41, 3.12, 7.322], [1.981, 0.748, 5.823], [4.824, 3.359, 12.361], [0.679, 1.418, 9.572], [5.685, 8.916, 8.513], [4.716, 1.75, 12.088], [7.337, 3.072, 5.717], [9.196, 7.953, 7.263], [1.437, 8.235, 7.188], [1.529, 0.171, 13.408], [4.172, 3.112, 20.297], [0.586, 8.473, 20.362], [2.281, 0.466, 23.561], [0.528, 6.864, 23.985], [4.217, 3.373, 13.884], [2.284, 9.712, 21.977], [7.439, 8.458, 20.272], [5.782, 9.72, 21.973], [9.28, 0.467, 23.559], [5.781, 7.193, 22.174], [0.911, 2.086, 18.669], [5.781, 0.47, 23.558], [7.888, 5.809, 19.254], [0.296, 0.463, 19.666], [5.781, 1.943, 22.168], [6.751, 0.271, 16.385], [7.532, 8.306, 22.457], [7.532, 4.424, 23.93], [5.781, 5.719, 23.562], [0.533, 3.052, 22.459], [4.032, 4.423, 23.934], [2.332, 3.521, 18.317], [9.193, 9.707, 19.9], [7.429, 7.405, 18.014], [5.631, 6.758, 18.746], [2.495, 6.254, 18.368], [0.405, 5.746, 19.797], [1.855, 8.85, 18.148], [0.531, 4.422, 23.93], [9.282, 7.188, 22.164], [0.256, 6.157, 16.778], [7.534, 6.866, 23.984], [9.8, 6.081, 14.37], [7.532, 3.056, 22.456], [2.281, 7.185, 22.171], [0.026, 1.609, 16.876], [4.03, 8.304, 22.461], [9.192, 4.448, 19.87], [7.532, 9.674, 23.932], [0.53, 9.672, 23.928], [7.457, 3.536, 20.362], [2.281, 1.935, 22.169], [4.014, 5.695, 20.401], [4.115, 9.204, 20.147], [4.029, 6.865, 23.989], [5.814, 4.979, 19.91], [9.282, 1.938, 22.169], [9.55, 3.397, 18.096], [5.476, 0.917, 18.227], [2.316, 4.832, 19.893], [4.031, 3.056, 22.459], [4.213, 6.192, 17.419], [5.105, 4.301, 18.13], [2.226, 9.805, 19.775], [2.281, 5.716, 23.562], [5.781, 4.471, 21.975], [4.031, 1.615, 23.985], [4.033, 9.673, 23.934], [4.187, 2.446, 18.405], [7.53, 1.617, 23.983], [9.279, 9.716, 21.974], [7.737, 0.512, 19.954], [6.047, 9.979, 19.72], [9.282, 4.465, 21.973], [0.531, 1.613, 23.988], [0.53, 3.235, 20.316], [0.686, 7.336, 18.505], [5.893, 7.28, 16.28], [9.281, 5.718, 23.556], [9.09, 3.253, 15.543], [0.532, 8.301, 22.456], [2.284, 4.464, 21.978], [3.55, 7.714, 16.155], [3.877, 4.944, 15.813], [9.26, 2.492, 16.83], [3.576, 8.261, 12.456], [7.616, 2.952, 14.013], [6.696, 5.744, 11.022], [5.114, 9.625, 15.503], [4.157, 0.869, 14.282], [4.29, 2.467, 16.134], [10.227, 8.215, 15.585], [8.355, 6.65, 16.323], [2.713, 9.598, 13.811], [2.676, 1.053, 18.809], [9.773, 6.727, 15.794], [6.341, 1.356, 14.685], [9.323, 8.271, 18.387], [4.859, 8.07, 15.438], [6.176, 4.061, 15.275], [1.42, 10.444, 11.763], [6.759, 9.301, 17.877], [4.867, 7.619, 13.982], [8.008, 1.665, 17.128], [2.205, 1.541, 13.829], [4.708, 3.763, 15.367]]}, "structure_after_r2SCAN": {"cell_angstrom": [10.5, 10.5, 29.0], "elements": "O O O O Si O O Si O Si O Si O O O O O Si Si O O Si Si Si O Si O O O Si O O O Si Si O O O Si O Si O O Si O Si O O Si O O O O O Si O O O O O O Si O Si Si O O O Si O O Si O O Hf O O O O O Hf O Hf Hf O O O Hf Hf O Hf Hf O O Hf Hf O O O O O O O O O Hf O O Hf Hf O O O O O O O Hf O O O Hf Hf Hf O Hf Hf O O O Hf O O O Hf O O O Hf O Hf O Hf O O O P Lu Lu Lu O Lu O O O O O P O O P O O O O O O P", "tags": "111010101100111010101010011111110101000001110000000000011001110011110001112212122212112122222111111122121221212212112121112111222212211221112122111111111111111111111111", "positions_angstrom": [[2.257, 6.895, 11.71], [9.453, 8.42, 13.014], [8.854, 2.466, 12.229], [5.884, 2.443, 5.283], [0.515, 0.056, 10.461], [0.564, 1.267, 5.198], [7.124, 0.612, 11.488], [8.22, 1.629, 8.083], [8.146, 6.852, 9.764], [2.915, 3.971, 10.163], [4.979, 0.571, 7.049], [3.121, 4.092, 7.466], [4.878, 9.693, 11.523], [0.637, 9.288, 9.474], [8.423, 9.898, 15.07], [8.508, 2.124, 5.044], [0.246, 10.529, 13.923], [9.2, 8.319, 5.66], [1.576, 8.17, 8.805], [8.0, 7.351, 5.054], [5.404, 0.898, 9.572], [5.835, 0.018, 8.302], [9.719, 9.362, 14.325], [1.862, 1.843, 8.56], [3.276, 1.653, 5.414], [4.531, 7.785, 8.862], [8.364, 2.043, 9.619], [3.307, 4.876, 8.856], [1.512, 4.524, 10.709], [1.156, 6.125, 10.881], [7.871, 6.33, 12.703], [1.055, 6.731, 9.338], [7.012, 6.582, 7.331], [9.382, 6.81, 12.832], [3.934, 6.487, 5.953], [3.111, 8.477, 9.293], [9.583, 1.3, 7.28], [5.411, 6.386, 5.259], [4.66, 1.943, 6.233], [0.157, 7.94, 5.011], [6.974, 6.236, 5.73], [4.112, 4.194, 11.212], [2.947, 2.404, 9.674], [8.502, 1.389, 11.14], [1.915, 0.639, 7.469], [9.534, 1.0, 5.676], [1.792, 3.168, 7.598], [2.84, 7.321, 5.094], [8.152, 7.243, 8.292], [7.395, 0.229, 7.895], [2.162, 9.77, 5.208], [4.149, 7.168, 7.395], [7.429, 4.682, 5.412], [3.195, 5.057, 6.178], [1.643, 8.293, 5.591], [9.53, 0.139, 11.028], [5.14, 6.906, 10.051], [9.048, 9.944, 5.409], [7.467, 2.858, 7.325], [10.199, 6.241, 11.562], [6.454, 3.952, 12.146], [5.569, 0.545, 11.153], [4.41, 3.12, 7.322], [1.981, 0.748, 5.823], [4.979, 3.356, 12.263], [0.69, 1.398, 9.557], [5.667, 8.93, 8.506], [4.858, 1.739, 12.063], [7.337, 3.072, 5.717], [9.196, 7.953, 7.263], [1.437, 8.235, 7.188], [1.708, 0.3, 13.281], [4.639, 3.123, 20.064], [1.009, 8.578, 20.091], [2.709, 0.526, 23.29], [0.957, 6.925, 23.714], [4.348, 3.518, 13.748], [2.713, 9.773, 21.706], [7.86, 8.552, 19.986], [6.21, 9.78, 21.702], [9.708, 0.527, 23.288], [6.21, 7.253, 21.903], [1.322, 2.197, 18.377], [6.209, 0.53, 23.287], [8.306, 5.898, 19.032], [0.705, 0.588, 19.385], [6.209, 2.003, 21.897], [7.046, 0.344, 16.183], [7.961, 8.367, 22.186], [7.96, 4.484, 23.659], [6.209, 5.779, 23.291], [0.961, 3.112, 22.188], [4.461, 4.484, 23.663], [2.744, 3.648, 18.1], [9.615, 9.834, 19.644], [7.843, 7.512, 17.828], [6.054, 6.864, 18.539], [2.857, 6.401, 18.171], [0.762, 5.865, 19.541], [2.242, 8.989, 17.875], [0.96, 4.482, 23.66], [9.71, 7.248, 21.894], [0.652, 6.277, 16.53], [7.963, 6.927, 23.713], [10.128, 6.151, 14.174], [7.96, 3.117, 22.186], [2.71, 7.245, 21.9], [0.472, 1.76, 16.543], [4.458, 8.365, 22.19], [9.605, 4.523, 19.613], [7.96, 9.734, 23.661], [0.958, 9.732, 23.657], [7.879, 3.606, 20.089], [2.71, 1.995, 21.899], [4.424, 5.729, 20.081], [4.525, 9.321, 19.859], [4.458, 6.925, 23.718], [6.259, 5.055, 19.653], [9.711, 1.998, 21.899], [9.922, 3.45, 17.838], [5.883, 1.028, 17.944], [2.658, 4.954, 19.65], [4.459, 3.116, 22.188], [4.592, 6.315, 17.268], [5.52, 4.396, 17.871], [2.635, 9.924, 19.499], [2.709, 5.776, 23.292], [6.209, 4.531, 21.704], [4.459, 1.675, 23.714], [4.461, 9.734, 23.663], [4.588, 2.554, 18.198], [7.958, 1.677, 23.712], [9.707, 9.776, 21.703], [8.144, 0.61, 19.686], [6.451, 10.078, 19.472], [9.71, 4.525, 21.702], [0.96, 1.674, 23.718], [0.95, 3.333, 20.037], [1.078, 7.471, 18.258], [6.21, 7.366, 16.007], [9.709, 5.778, 23.286], [9.435, 3.414, 15.308], [0.96, 8.362, 22.185], [2.712, 4.524, 21.707], [3.861, 7.819, 16.0], [4.054, 5.097, 15.667], [9.668, 2.583, 16.545], [3.579, 8.34, 12.376], [7.8, 3.088, 13.943], [6.674, 5.894, 11.142], [5.387, 9.71, 15.284], [4.302, 1.007, 14.298], [4.452, 2.612, 15.964], [10.517, 8.316, 15.336], [8.716, 6.714, 16.137], [2.874, 9.745, 13.768], [3.075, 1.155, 18.503], [10.123, 6.819, 15.585], [6.506, 1.498, 14.57], [9.723, 8.421, 18.114], [5.137, 8.154, 15.23], [6.331, 4.21, 15.102], [1.601, 10.439, 11.652], [7.092, 9.369, 17.633], [5.048, 7.715, 13.762], [8.452, 1.684, 16.785], [2.383, 1.682, 13.638], [4.863, 3.917, 15.208]]}, "run_times": ["melt and quench of 2 cells with the learned potential PET-MAD, 64 runs (168 atoms): 2,691 to 5,800 s each on 4 vCPUs (AMD EPYC, Intel Xeon).", "r²SCAN relaxation, 128 runs (168 atoms): 142 to 1,393 s each on 16 vCPUs (AMD EPYC, Intel Xeon).", "HSE06 single point, 4 runs (168 atoms): 432 to 876 s each on 16 vCPUs (AMD EPYC, Intel Xeon)."]}